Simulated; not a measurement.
{"formula": "TiGe2O6", "space_group": "C2/c", "property": "lattice thermal conductivity", "of": {"temperature_K": 300}, "method": {"name": "the phonons' Boltzmann equation with three-phonon, four-phonon and isotope scattering, and wave-like tunnelling between branches, on forces from r²SCAN", "program": "The DFT code, phono3py 4.13 and FourPhonon 1.3, with our own scripts for the force constants", "known_error": "In our test of r²SCAN near 300 K on 44 crystals that are bonded in three dimensions, it lay typically 13% above single crystals' measured values and 50% above polycrystals', and one in ten was off by a factor of 2."}, "notes": ["The crystal is taken as perfectly ordered, and any mixing of its elements on one kind of site, as in a solid solution, would usually lower the conductivity, and greatly if their masses differ widely.", "The conductivity is a mean over directions, for the perfect lattice as it is at 0 K, whether or not that survives to this temperature.", "The force constants were fitted to the forces in 78 randomly displaced supercells, with Born charges found by perturbation theory with r²SCAN.", "The strongest bonds set the cubic forces' share, which says little of a loosely held atom.", "The carriers' medians are weighted by the heat that each mode carries, and that of the free path needn't be the product of the other two. These medians follow whichever modes still carry the heat, so more scattering can raise them.", "Branches are counted from the lowest at each wavevector.", "The phonons' mesh has 350 wavevectors, and a listed mode's share of the heat is that of all its equivalent wavevectors together. The modes nearest Γ also stand for the longer waves that the mesh misses, so their shares, and those of the lowest frequencies, depend on the mesh. The four-phonon rates are sampled at random, so the lifetime and share of a mode that is scattered mostly that way can be far off.", "Tunnelling between branches is in the conductivity, and is left out of the shares of the heat and of the medians.", "An element's sites are numbered in the order in which the structure lists them.", "Wavevectors q are in the reciprocal axes of the conventional cell.", "The remaining notes are on the crystal's structure and ground state.", "In a wide-gap oxide of Ti, V, Nb, Ta, Mo or W, the gap in r²SCAN is typically 0 to 15% below the measured edge of absorption, by our tests."], "structure": {"cell": {"a": 9.968, "b": 8.891, "c": 5.554, "beta": 109.84}, "sites": [["Ti", "4e", 0, 0.1019, 0.25], ["Ge", "8f", 0.2049, 0.4139, 0.2571], ["O", "8f", 0.1076, 0.0681, 0.6252], ["O", "8f", 0.1345, 0.4768, 0.9442], ["O", "8f", 0.1418, 0.23, 0.2447]], "relaxed_in": "r²SCAN", "starting_structure": "a calculated one from the Materials Project"}, "values": {"conductivity_W_per_m_K": 3.4, "conductivity_by_axis_W_per_m_K": {"a": 2.8, "b": 2.6, "c": 5.1}, "principal_conductivities_W_per_m_K": [2.6, 2.6, 5.1], "isotopically_pure_conductivity_W_per_m_K": 3.4, "conductivity_in_100_nm_grains_W_per_m_K": 2.9, "conductivity_by_axis_within_one_100_nm_grain_W_per_m_K": {"a": 2.3, "b": 2.2, "c": 4.3}, "frequency_below_which_heat_is_carried_in_100_nm_grains_cm-1": {"50%": 98, "90%": 306}, "percent_of_heat_by_the_lowest_three_branches_in_100_nm_grains": 42, "lattice_thermal_diffusivity_mm2_per_s": 1.5, "isochoric_heat_capacity_MJ_per_m3_K": 2.28, "heat_carriers": {"median_free_path_nm": 6.4, "median_speed_km_per_s": 2.8, "median_lifetime_ps": 2.8, "percent_of_heat_capacity_that_carries_half_the_heat": 2.7}, "frequency_below_which_heat_is_carried_cm-1": {"50%": 79, "90%": 261}, "percent_of_heat_by_frequency_cm-1": {"0 to 50": 31, "50 to 100": 28, "100 to 150": 12, "150 to 200": 12, "200 to 250": 6, "250 to 300": 2, "300 to 350": 1, "350 to 400": 2, "400 to 450": 1, "over 450": 5}, "percent_of_heat_by_branch": {"1": 14, "2": 26, "3": 10, "4": 8, "5": 5, "6": 4, "7 to 54": 32}, "modes_that_carry_the_most_heat": [{"branch": 2, "at": "q = (0, 0, 1/7)", "equivalent_wavevectors": 2, "frequency_cm-1": 33, "speed_km_per_s": 3.6, "lifetime_ps": 46, "percent_of_heat": 4.3}, {"branch": 2, "at": "q = (0, 1/5, 1/7)", "equivalent_wavevectors": 4, "frequency_cm-1": 44, "speed_km_per_s": 3.7, "lifetime_ps": 20, "percent_of_heat": 3.0}, {"branch": 1, "at": "q = (1/5, 0, 0)", "equivalent_wavevectors": 2, "frequency_cm-1": 24, "speed_km_per_s": 3.4, "lifetime_ps": 40, "percent_of_heat": 2.5}, {"branch": 2, "at": "q = (1/5, 0, −1/7)", "equivalent_wavevectors": 2, "frequency_cm-1": 38, "speed_km_per_s": 3.6, "lifetime_ps": 25, "percent_of_heat": 2.4}, {"branch": 3, "at": "q = (0, 1/5, 0)", "equivalent_wavevectors": 2, "frequency_cm-1": 44, "speed_km_per_s": 5.5, "lifetime_ps": 12, "percent_of_heat": 2.3}, {"branch": 2, "at": "q = (1/5, 1/5, −1/7)", "equivalent_wavevectors": 4, "frequency_cm-1": 42, "speed_km_per_s": 3.3, "lifetime_ps": 15, "percent_of_heat": 1.9}, {"branch": 2, "at": "q = (1/5, 0, 0)", "equivalent_wavevectors": 2, "frequency_cm-1": 25, "speed_km_per_s": 3.4, "lifetime_ps": 28, "percent_of_heat": 1.8}, {"branch": 1, "at": "q = (1/5, 0, −1/7)", "equivalent_wavevectors": 2, "frequency_cm-1": 33, "speed_km_per_s": 3.5, "lifetime_ps": 17, "percent_of_heat": 1.5}], "heat_capacity_weighted_anharmonic_linewidth_percent_of_frequency": 2.8, "cubic_forces_at_classical_thermal_displacements_percent_of_harmonic": 14, "four_phonon_percent_of_heat_carrying_phonons_scattering": 29, "tunnelling_percent_of_conductivity": 13}, "ground_state": {"method": "r²SCAN", "program": "dft", "energy_above_hull_meV_per_atom": 51, "magnetic_order": "none"}, "notes_on_the_results": {"notes": ["The direction of the lowest principal value lies along b.", "The conductivity would be 52% higher without four-phonon scattering, and 2% lower in the relaxation-time approximation.", "Our own correction for the longest sound waves, which phono3py's mesh samples poorly, gives 11% of the conductivity.", "The grains' walls are taken to scatter every phonon. The conductivity in grains includes 0.46 W/(m K) of tunnelling, which was calculated again with the walls' scattering added to the modes' widths. The values by axis within one grain include tunnelling.", "Tunnelling isn't calculated again for the mean values without four-phonon scattering and with one isotope of each element, but is held at 0.46 W/(m K).", "By the fitted force constants, the lowest optical mode at Γ is 63 cm⁻¹, moving the atoms mostly along b, with 59% of its kinetic energy on Ge and 38% on O (23% on O3 and 14% on O2); and the lowest mode of the waves that double the cell, at the zone-boundary point q = (1, 0, 0), is 20 cm⁻¹, with 53% of its kinetic energy on O (29% on O3 and 20% on O2) and 47% on Ge. Under 40 cm⁻¹ the fit can be off by tens of cm⁻¹, and can hide a weak instability. A mode can be low because its atoms are heavy, so these shares needn't show which atom is held most loosely.", "A separate calculation of its harmonic spectrum, by frozen waves, found no imaginary mode at its own wavevectors.", "The remaining notes are on the crystal's structure and ground state.", "The crystal's relaxation began in space group P2_1/c with 36 atoms in the primitive cell, and ended within 0.03 Å of the higher symmetry of space group C2/c."]}, "run_times": {"this_property": ["Drawing of randomly displaced supercells: 2 s on 4 vCPUs (AMD EPYC).", "r²SCAN single point, 74 runs: from 6 s (90 atoms, 4 k-points) to 36 s (90 atoms, 6 k-points) on 16 vCPUs, summing to 20 min.", "r²SCAN single point, 8 runs: from 23 s (54 atoms, 6 k-points) to 34 s (90 atoms, 2 k-points) on 4 vCPUs (Intel Xeon), summing to 3.9 min.", "r²SCAN DFPT permittivity and Born charges with their ground state (18 atoms, 36 k-points, further k-points of its own for the field's response): 19 s on 16 vCPUs (Intel Xeon).", "phono3py and FourPhonon, phonon Boltzmann transport with three-phonon scattering and randomly sampled four-phonon processes, after a fit of force constants to given forces (18 atoms, 350 three-phonon q-points): 4.3 min on 16 vCPUs (AMD EPYC).", "Together these used 6.9 vCPU-hours."]}}